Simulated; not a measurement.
{"formula": "Pd2AlBi", "space_group": "P4/mmm", "property": "orbital make-up of the electronic states", "method": {"name": "r²SCAN, with Löwdin's projections of the states", "program": "our DFT code", "known_error": "In our tests on 61 crystals, our DFT code and VASP agreed within 0.05 eV on a centre and 1 point on a share nine times in ten, but another choice of orbitals often changes a share by 10 to 60% of itself, and typically moves a centre by 0.1 eV, or by 0.3 for an early metal's d and 0.7 for a metal's p."}, "notes": ["Our DFT code projects the states on free atoms' orbitals, made orthogonal by Löwdin's method, and our own script averages over energy, so counts and shares are approximate.", "A shell's centre is the mean energy of the middle 80% of its filled states, over all its element's atoms, and its marks are the means around their 10% and 90% points. Its count includes its share of the bonds, so a formally empty shell has one too.", "Energies are from the Fermi level, and states are counted down to −12 eV, or −17 for Al 3p, Bi 6s and Bi 6p. A shell may have gaps between its marks, so its centre is a mean and needn't be a level. Weight in a distant band can pull a mark far out, and the centre too.", "Densities of states are of both spins, and are converged to about 5%, except beside narrow peaks and in dips. Those at the Fermi level are averaged over about 0.1 eV, so beside a steep edge they take in its tail.", "The rest of the states lies in shells that aren't named, such as most elements' outer s, or in no orbital, as between the atoms. Most metals' empty p shells aren't projected on, so their neighbours' counts and shares take in part of that weight.", "These states are calculated without spin–orbit coupling, which would split Bi 6p."], "values": {"filled_shells": {"Pd 4d": {"electrons_per_atom": 9.4, "centre_eV": -3.38, "lower_mark_eV": -5.1, "upper_mark_eV": -1.9}, "Al 3p": {"electrons_per_atom": 2.0, "centre_eV": -4.15, "lower_mark_eV": -7.4, "upper_mark_eV": -0.7}, "Bi 6s": {"electrons_per_atom": 1.9, "centre_eV": -10.75, "lower_mark_eV": -13.4, "upper_mark_eV": -2.7}, "Bi 6p": {"electrons_per_atom": 3.1, "centre_eV": -3.68, "lower_mark_eV": -7.7, "upper_mark_eV": -0.7}}, "states_at_the_fermi_level_per_eV_per_atom": 0.37, "mean_states_per_eV_per_atom_in_ranges_from_the_fermi_level": {"−1.5 to 0 eV": 0.36, "−0.3 to 0 eV": 0.33, "0 to 0.3 eV": 0.36, "0 to 1.5 eV": 0.26}, "shares_at_the_fermi_level_percent": {"Bi 6p": 27, "Pd 4d": 26, "Al 3p": 25, "Bi 6s": 6, "the rest": 16}, "states_at_the_fermi_level_per_eV_per_atom_of_its_element": {"Pd 4d": 0.19, "Al 3p": 0.37, "Bi 6s": 0.09, "Bi 6p": 0.39}}, "structure": {"cell": {"a": 3.145, "c": 7.249}, "sites": [["Pd", "2g", 0, 0, 0.1926], ["Al", "1c", 0.5, 0.5, 0], ["Bi", "1d", 0.5, 0.5, 0.5]], "relaxed_in": "r²SCAN", "starting_structure": "a calculated one from the Alexandria database"}, "ground_state": {"method": "r²SCAN", "program": "our DFT code", "energy_above_hull_meV_per_atom": 123, "magnetic_order": "none"}, "notes_on_the_results": {"notes": ["Within 1.5 eV of the Fermi level the density of states, per eV and atom and averaged over about 0.1 eV, is highest (0.66) at the lower end of that range. Within 1.5 eV of the Fermi level it is lowest (0.12) at +1.35 eV."]}, "run_times": {"this_property": ["Our DFT code, r²SCAN single point with density of states (4 atoms, 605 k-points, 3,969-point k-mesh for the density of states): 10 s on 4 vCPUs (AMD EPYC)."]}}